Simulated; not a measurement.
{"formula": "Ba4Sr4Ca5", "space_group": "I4/m", "property": "magnetic ground state among collinear orders", "method": {"name": "r²SCAN", "program": "dft", "known_error": "On metals with no moment on V to Ni or in an f shell in our tests, it told rightly whether a magnet has a net moment or is an antiferromagnet in 4 of 7, gave moments to 7 of 18 that have no magnetic order, and made weak magnets' moments several times too large. Its competing phases and elements may have used one too. Put on one zero, their energies agreed within 0.13 meV per atom in nine of ten, but about one magnetic run in fifty ended in another state."}, "notes": ["The polarisation is averaged over about 0.1 eV."], "caution": "Some of these results are doubtful; see the notes after them.", "structure": {"cell": {"a": 17.603, "c": 4.545}, "sites": [["Ba", "8h", 0.1479, 0.2329, 0], ["Sr", "8h", 0.0568, 0.633, 0], ["Ca", "2a", 0, 0, 0], ["Ca", "8h", 0.3268, 0.4587, 0]], "relaxed_in": "r²SCAN", "starting_structure": "a calculated one from the Alexandria database"}, "values": {"magnetic_order": "ferromagnetic", "kind_of_order_is_decided_in_this_method": true, "net_moment_μB_per_formula_unit": 0.41, "magnetisation_T": 0.007, "spin_polarisation_at_fermi_level_percent": 11, "list_of_orders": [{"order": "weak moments", "energy_meV_per_magnetic_atom": -61}, {"order": "no moments", "energy_meV_per_magnetic_atom": 0}]}, "ground_state": {"method": "r²SCAN", "program": "dft", "energy_above_hull_meV_per_atom": 17}, "notes_on_the_results": {"notes": ["By their coarse meshes of k-points, the list's energies can be several meV off.", "The crystal's relaxation moved far from the starting structure.", "The moment lies between the atoms. DFT often gives a metal weak moments that the real one lacks, so this one's may not be real.", "This is the lowest state found from seven collinear starts. The list's distances and energies, per magnetic atom, are from rougher runs with fewer k-points, on the structure relaxed from parallel spins. With the two compared states relaxed and with the full k-points, the best other state lies 17.0 meV per magnetic atom higher. Most of the moment lies outside the spheres of the atoms that count as magnetic, so these energies aren't couplings between those atoms' spins. The list leaves out further states, from −47 up. The atoms that count as magnetic here are all of the Ba and 1/5 of the Ca."]}}